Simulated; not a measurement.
{"series": "Si adatoms on faces of Ta", "what_changes": "the face", "about": "These values are gathered from the members' own records, and the series may have further members that aren't given here. A pair of members is compared in the methods that have both. The methods disagree on it if two put it in opposite orders, each by more than any stated margin, and it's otherwise too close to tell if one is within that margin. Signs are counted likewise. A percentage is null where the mean size is within the margin. Agreement between methods doesn't show that they're right.", "quantities": [{"quantity": "barrier for hopping, in the easiest direction, in eV", "methods_and_checks": ["Plane-wave PAW in the DFT code. Sites and paths were searched on a learned potential that was corrected to each member's first method, and were converged in every semilocal one, while any hybrid's values are single points. A barrier for hopping is the highest saddle on the lowest route that was found from the adatom's lowest site to a copy of it, less that site's energy. On flat faces, mostly of metals, r²SCAN+rVV10's barriers have a median error of 26% against 87 measurements, which misses our mark of 20%."], "members": [{"member": "Ta(100)", "r²SCAN+rVV10": 2.459, "PBEsol": 2.349, "RPBE": 2.212}, {"member": "Ta(110)", "r²SCAN+rVV10": 0.797, "PBEsol": 0.766, "RPBE": 0.751}], "agreement": {"margin": 0.02, "all methods": {"on_each_member's_sign": {"agree": 2, "disagree": 0}, "on_each_pair's_order": {"agree": 1, "disagree": 0}}, "PBEsol against r²SCAN+rVV10": {"on_each_member's_sign": {"agree": 2, "disagree": 0}, "on_each_pair's_order": {"agree": 1, "disagree": 0}, "mean_difference": -0.0705, "mean_absolute_difference_as_percent_of_the_mean_size": 4.3, "mean_absolute_difference_in_changes_between_members_as_percent_of_their_mean_size": 4.8}, "RPBE against r²SCAN+rVV10": {"on_each_member's_sign": {"agree": 2, "disagree": 0}, "on_each_pair's_order": {"agree": 1, "disagree": 0}, "mean_difference": -0.146, "mean_absolute_difference_as_percent_of_the_mean_size": 9.0, "mean_absolute_difference_in_changes_between_members_as_percent_of_their_mean_size": 12.1}}}, {"quantity": "adsorption energy, in eV", "methods_and_checks": ["Plane-wave PAW in the DFT code. Sites and paths were searched on a learned potential that was corrected to each member's first method, and were converged in every semilocal one, while any hybrid's values are single points. An adsorption energy is from the clean slab and the free atom, and is negative where the atom binds. Against 26 measured adsorption energies of metal atoms, nearly all on metals, r²SCAN+rVV10's median error is 26% (0.53 eV; always guessing the measured median gives 15%), and it binds too strongly in 21. That misses our mark of 10%."], "members": [{"member": "Ta(100)", "r²SCAN+rVV10": -7.036, "PBEsol": -7.037, "RPBE": -6.226}, {"member": "Ta(110)", "r²SCAN+rVV10": -5.776, "PBEsol": -5.771, "RPBE": -5.072}], "agreement": {"margin": 0.02, "all methods": {"on_each_member's_sign": {"agree": 2, "disagree": 0}, "on_each_pair's_order": {"agree": 1, "disagree": 0}}, "PBEsol against r²SCAN+rVV10": {"on_each_member's_sign": {"agree": 2, "disagree": 0}, "on_each_pair's_order": {"agree": 1, "disagree": 0}, "mean_difference": 0.002, "mean_absolute_difference_as_percent_of_the_mean_size": 0.0, "mean_absolute_difference_in_changes_between_members_as_percent_of_their_mean_size": 0.5}, "RPBE against r²SCAN+rVV10": {"on_each_member's_sign": {"agree": 2, "disagree": 0}, "on_each_pair's_order": {"agree": 1, "disagree": 0}, "mean_difference": 0.757, "mean_absolute_difference_as_percent_of_the_mean_size": 11.8, "mean_absolute_difference_in_changes_between_members_as_percent_of_their_mean_size": 8.4}}}]}